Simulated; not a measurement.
{"formula": "BiCoO(AsO4)", "space_group": "P-1", "property": "surface energy and band edges", "of": {"face": "(0 0 1)", "termination": "half a plane of O, with half a plane of Bi at 0.11 Å, half a plane of Bi at 0.43 Å, half a plane of O at 0.54 Å and O at 1.52 Å beneath it as cut"}, "method": {"name": "r²SCAN+U (U = 2.3 eV on Co) on a slab", "program": "dft"}, "notes": ["The cut isn't flat, but goes round some atoms.", "The cut breaks 8.4 Bi–O (2.33 to 2.39 Å) and 5.6 Co–O (2.04 to 2.20 Å) bonds per nm², for the two new faces together.", "In the slab, the orbitals that have a U started from the crystal's own filling. The free atoms were slightly shaken. The outer ions' other fillings weren't searched, and one may lie lower.", "The slab is bare and stoichiometric. A learned potential (PET-OMat) chose its cut and starting positions, from which r²SCAN+U relaxed it.", "The values leave out spin–orbit coupling.", "The remaining notes are on the crystal's structure and ground state.", "In our tests on oxides, the gap in r²SCAN with a U missed measured ones by 0.5 eV on average, and was about as often too wide as too narrow.", "With spin–orbit coupling a gap in r²SCAN+U is usually too narrow, so it needn't be nearer the real one than the gap without.", "r²SCAN+U can choose the wrong magnetic order, or give one to a crystal that really has none."], "caution": "Some of these results are doubtful; see the notes after them.", "structure": {"cell": {"a": 5.266, "b": 6.844, "c": 6.865, "alpha": 110.08, "beta": 108.23, "gamma": 96.34}, "sites": [["Bi", "2i", 0.0892, 0.2609, 0.0271], ["Co", "2i", 0.3343, 0.8721, 0.7292], ["As", "2i", 0.3456, 0.3164, 0.6113], ["O", "2i", 0.0855, 0.2782, 0.3713], ["O", "2i", 0.2282, 0.1579, 0.7243], ["O", "2i", 0.2689, 1.0047, 0.0455], ["O", "2i", 0.3673, 0.7445, 0.4237], ["O", "2i", 0.4271, 0.5794, 0.7903]], "relaxed_in": "r²SCAN+U (U = 2.3 eV on Co)", "starting_structure": "a calculated one from the Materials Project", "slab": {"atoms": 64, "thickness_A": 11.9, "surface_cell": {"a": 5.27, "b": 13.69, "gamma": 96.3}}}, "values": {"surface_energy_J_per_m2": null, "ionisation_energy_eV": null, "electron_affinity_eV": null}, "ground_state": {"method": "r²SCAN+U", "program": "dft", "energy_above_hull_meV_per_atom": 0, "magnetic_order": "antiferromagnetic"}, "notes_on_the_results": {"notes": ["The slab, or the cell that it's set against, may not have kept the crystal's state of spins and orbitals. So its figures are unreliable, and none is given as a value.", "The remaining notes are on the crystal's structure and ground state.", "The ground state's band edges weren't searched for again with spin–orbit coupling, so its gap with that may be too wide."], "on_the_method": {"known_error": "None applies, since it gives no value."}}, "run_times": {"this_property": ["The learned potential PET-OMat, first guess at the structure, which DFT may not use (32 atoms): 12 s on 4 vCPUs (AMD EPYC).", "The learned potential PET-OMat, screening and relaxations of candidate slabs, 4 runs: from 2.1 min (at most 96 atoms, 1 face) to 9.1 min (at most 96 atoms, 10 faces) on 16 vCPUs (AMD EPYC), summing to 22 min.", "r²SCAN+U relaxation in a fixed cell, 9 runs (spin-polarised): from 95 s (32 atoms, 30 k-points, 6 steps) to 15 min (160 atoms, 6 k-points, cell with vacuum, 6 steps) on 16 vCPUs (AMD EPYC), summing to 51 min.", "r²SCAN+U single point, 11 runs (spin-polarised): from 19 s (32 atoms, 32 k-points) to 5.6 min (160 atoms, 6 k-points, cell with vacuum) on 16 vCPUs (AMD EPYC), summing to 16 min.", "r²SCAN+U single point with band energies, 4 runs (spin-polarised): from 11 s (32 atoms, 16 k-points, bands at 1 k-point) to 24 min (160 atoms, 6 k-points, bands at 17 k-points, cell with vacuum) on 16 vCPUs, summing to 30 min.", "HSE06 single point with band energies (32 atoms, 16 k-points, bands at 5 k-points, spin-polarised): 1.8 min on 16 vCPUs (AMD EPYC).", "HSE06 single point, unfinished (96 atoms, 4 k-points, spin-polarised, cell with vacuum): 5.0 h on 32 vCPUs (AMD EPYC).", "HSE06 single point (64 atoms, 3 k-points, spin-polarised, cell with vacuum): 2.8 h on 16 vCPUs (AMD EPYC).", "Together these used 237 vCPU-hours.", "These runs were for 4 cuts of its faces together."]}}